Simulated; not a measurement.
{"series": "one dangling bond's passivants (at H131, a dangling bond on N, backed by two Si) in a stack of nitrided SiO₂ on strained Si₀.₇₅Ge₀.₂₅(110), by the passivant", "what_changes": "the passivant", "about": "These values are gathered from the members' own records, and the series may have further members that aren't given here. A pair of members is compared in the methods that have both. The methods disagree on it if two put it in opposite orders, each by more than any stated margin, and it's otherwise too close to tell if one is within that margin. Signs are counted likewise. A percentage is null where the mean size is within the margin. Agreement between methods doesn't show that they're right.", "quantities": [{"quantity": "the binding energy against the free atoms or radicals, in eV, with the Fermi level at mid-gap in Si₀.₇₅Ge₀.₂₅", "methods_and_checks": ["Plane-wave PAW DFT, with waves that fade out about a cutoff of 510 eV and end at 561, the one k-point (¼, ¼, ¼) and 0.01 eV of Gaussian smearing. The meta-GGA r²SCAN and the screened hybrid HSE06 each relaxed all the atoms, at a fixed lattice. The learned potential PET-MAD proposed the forms. Each defect is in its lowest held charge, and a group such as OH is whole unless a note says otherwise. A layer's band edges are calculated apart, in the same functional on a k-mesh, and lined up by the potential at its inner atoms. They are the bulk material's, and lack a thin layer's confinement, though a monolayer's are those of the lone sheet. A crystal's have r²SCAN's shift from spin–orbit coupling, which nothing else has, and a glass's lie in the tails of its bands. Against 10 measured activation energies of H₂'s reaction with dangling bonds and of the H's loss, with zero-point terms, HSE06 was 0.35 eV off on average (16% of their size). That missed our marks, but beat predicting no change between like cases. The others' mean misses were: HISS 0.36 eV (17%), r²SCAN 0.39 eV (18%). At the Si and Ge of a channel, its barriers counted from H₂ in the gas were on average 0.33 eV too low (21%), and its energies to free an H atom 0.48 eV too high (18%). Some of the measured barriers count from H₂ dissolved in the oxide, which could move that first error by 0.1 eV (6%) either way. Those are all in Si, SiGe, SiC or SiO₂, and no other material's, passivant's or step's energy was checked. r²SCAN's anharmonic X–H stretches were on average 2.6% from 12 measured ones, some of them on free surfaces. That failed our check, as it did no better between like cases than predicting no change. Against 10 measured levels of dangling bonds at Si and SiC under SiO₂, HSE06 was 0.58 eV off on average (28% of the gap). That failed our check, as it did no better between like cases than predicting no change. On Si its +1/0 levels were on average 0.31 eV too low (28%), and its 0/−1 levels 0.13 eV too high (12%). On SiC those of a C adatom over a second-layer C, which may not be the measured centre, were 2.01 eV too high (62%). Against 46 measured levels of main-group defects in bulk crystals, placed in the middle of such stacks' channels, HSE06 gave a value for 43, and was 0.13 eV off on average (7% of the gap). That missed our marks, but beat predicting no change between like cases. Against 24 measured levels of transition metals placed likewise, HSE06 was 0.18 eV off on average (13% of the gap). That passed our check. Against 9 measured levels in insulators, which are less surely assigned, HSE06 gave a value for 7, and was 0.54 eV off on average (8% of the insulator's calculated gap), mostly too low. That missed our marks, but beat predicting no change between like cases. Against 36 measured valence offsets at insulators, HSE06 was 0.73 eV off on average (36% of their size), mostly too low. That missed our marks, but beat predicting no change between like cases. HSE06's isotropic hyperfine couplings were a median of 22% from 9 measured ones. That missed our marks, but beat predicting no change between like cases."], "members": [{"member": "F", "note": "The stack was built round an H atom at this site, so a larger passivant may have less room than one that was there as the insulator grew. Bare: In HSE06's charge +1 and 0 every held start rebonded, so that the defect left the site at which it was made, or spread into the glass. A level to a charge that stayed includes that rearrangement, which needn't be undone when the carrier returns.", "HSE06": 1.02, "HISS": 0.95, "r²SCAN": 1.14}, {"member": "H", "note": "Bare: In HSE06's charge +1 and 0 every held start rebonded, so that the defect left the site at which it was made, or spread into the glass. A level to a charge that stayed includes that rearrangement, which needn't be undone when the carrier returns.", "HSE06": 3.44, "HISS": 3.51, "r²SCAN": 3.37}], "agreement": {"margin": 0.05, "all methods": {"on_each_member's_sign": {"agree": 2, "disagree": 0}, "on_each_pair's_order": {"agree": 1, "disagree": 0}}, "HISS against HSE06": {"on_each_member's_sign": {"agree": 2, "disagree": 0}, "on_each_pair's_order": {"agree": 1, "disagree": 0}, "mean_difference": 0.0, "mean_absolute_difference_as_percent_of_the_mean_size": 3.1, "mean_absolute_difference_in_changes_between_members_as_percent_of_their_mean_size": 5.8}, "r²SCAN against HSE06": {"on_each_member's_sign": {"agree": 2, "disagree": 0}, "on_each_pair's_order": {"agree": 1, "disagree": 0}, "mean_difference": 0.025, "mean_absolute_difference_as_percent_of_the_mean_size": 4.3, "mean_absolute_difference_in_changes_between_members_as_percent_of_their_mean_size": 7.9}}}, {"quantity": "the energy that passivation takes up, in eV, with atoms exchanged with their elements and the Fermi level at mid-gap in Si₀.₇₅Ge₀.₂₅", "methods_and_checks": ["Plane-wave PAW DFT, with waves that fade out about a cutoff of 510 eV and end at 561, the one k-point (¼, ¼, ¼) and 0.01 eV of Gaussian smearing. The meta-GGA r²SCAN and the screened hybrid HSE06 each relaxed all the atoms, at a fixed lattice. The learned potential PET-MAD proposed the forms. Each defect is in its lowest held charge, and a group such as OH is whole unless a note says otherwise. A layer's band edges are calculated apart, in the same functional on a k-mesh, and lined up by the potential at its inner atoms. They are the bulk material's, and lack a thin layer's confinement, though a monolayer's are those of the lone sheet. A crystal's have r²SCAN's shift from spin–orbit coupling, which nothing else has, and a glass's lie in the tails of its bands. Against 10 measured activation energies of H₂'s reaction with dangling bonds and of the H's loss, with zero-point terms, HSE06 was 0.35 eV off on average (16% of their size). That missed our marks, but beat predicting no change between like cases. The others' mean misses were: HISS 0.36 eV (17%), r²SCAN 0.39 eV (18%). At the Si and Ge of a channel, its barriers counted from H₂ in the gas were on average 0.33 eV too low (21%), and its energies to free an H atom 0.48 eV too high (18%). Some of the measured barriers count from H₂ dissolved in the oxide, which could move that first error by 0.1 eV (6%) either way. Those are all in Si, SiGe, SiC or SiO₂, and no other material's, passivant's or step's energy was checked. r²SCAN's anharmonic X–H stretches were on average 2.6% from 12 measured ones, some of them on free surfaces. That failed our check, as it did no better between like cases than predicting no change. Against 10 measured levels of dangling bonds at Si and SiC under SiO₂, HSE06 was 0.58 eV off on average (28% of the gap). That failed our check, as it did no better between like cases than predicting no change. On Si its +1/0 levels were on average 0.31 eV too low (28%), and its 0/−1 levels 0.13 eV too high (12%). On SiC those of a C adatom over a second-layer C, which may not be the measured centre, were 2.01 eV too high (62%). Against 46 measured levels of main-group defects in bulk crystals, placed in the middle of such stacks' channels, HSE06 gave a value for 43, and was 0.13 eV off on average (7% of the gap). That missed our marks, but beat predicting no change between like cases. Against 24 measured levels of transition metals placed likewise, HSE06 was 0.18 eV off on average (13% of the gap). That passed our check. Against 9 measured levels in insulators, which are less surely assigned, HSE06 gave a value for 7, and was 0.54 eV off on average (8% of the insulator's calculated gap), mostly too low. That missed our marks, but beat predicting no change between like cases. Against 36 measured valence offsets at insulators, HSE06 was 0.73 eV off on average (36% of their size), mostly too low. That missed our marks, but beat predicting no change between like cases. HSE06's isotropic hyperfine couplings were a median of 22% from 9 measured ones. That missed our marks, but beat predicting no change between like cases."], "members": [{"member": "F", "note": "The stack was built round an H atom at this site, so a larger passivant may have less room than one that was there as the insulator grew. Bare: In HSE06's charge +1 and 0 every held start rebonded, so that the defect left the site at which it was made, or spread into the glass. A level to a charge that stayed includes that rearrangement, which needn't be undone when the carrier returns.", "HSE06": -0.25, "HISS": -0.31, "r²SCAN": -0.28}, {"member": "H", "note": "Bare: In HSE06's charge +1 and 0 every held start rebonded, so that the defect left the site at which it was made, or spread into the glass. A level to a charge that stayed includes that rearrangement, which needn't be undone when the carrier returns.", "HSE06": -1.17, "HISS": -1.25, "r²SCAN": -1.04}, {"member": "O in place of the N", "note": "Bare: In HSE06's charge +1 and 0 every held start rebonded, so that the defect left the site at which it was made, or spread into the glass. A level to a charge that stayed includes that rearrangement, which needn't be undone when the carrier returns.", "HSE06": -3.64, "HISS": -3.76, "r²SCAN": -3.55}, {"member": "S in place of the N", "note": "Bare: In HSE06's charge +1 and 0 every held start rebonded, so that the defect left the site at which it was made, or spread into the glass. A level to a charge that stayed includes that rearrangement, which needn't be undone when the carrier returns.", "HSE06": 0.05, "HISS": 0.03, "r²SCAN": 0.24}, {"member": "Se in place of the N", "note": "Bare: In HSE06's charge +1 and 0 every held start rebonded, so that the defect left the site at which it was made, or spread into the glass. A level to a charge that stayed includes that rearrangement, which needn't be undone when the carrier returns.", "HSE06": 0.73, "HISS": 0.73, "r²SCAN": 0.92}], "agreement": {"margin": 0.05, "all methods": {"on_each_member's_sign": {"agree": 4, "disagree": 0, "too_close_to_tell": 1}, "on_each_pair's_order": {"agree": 10, "disagree": 0}}, "HISS against HSE06": {"on_each_member's_sign": {"agree": 4, "disagree": 0, "too_close_to_tell": 1}, "on_each_pair's_order": {"agree": 10, "disagree": 0}, "mean_difference": -0.056, "mean_absolute_difference_as_percent_of_the_mean_size": 4.8, "mean_absolute_difference_in_changes_between_members_as_percent_of_their_mean_size": 3.0}, "r²SCAN against HSE06": {"on_each_member's_sign": {"agree": 4, "disagree": 0, "too_close_to_tell": 1}, "on_each_pair's_order": {"agree": 10, "disagree": 0}, "mean_difference": 0.114, "mean_absolute_difference_as_percent_of_the_mean_size": 10.8, "mean_absolute_difference_in_changes_between_members_as_percent_of_their_mean_size": 5.4}}}]}